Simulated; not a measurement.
{"formula": "AlMoO3", "space_group": "P2_1/m", "property": "lattice thermal conductivity", "of": {"temperature_K": 300}, "method": {"name": "the phonons' Boltzmann equation with three-phonon, four-phonon and isotope scattering but none by spins, and wave-like tunnelling between branches, on forces from r²SCAN+U", "program": "Our DFT code, phono3py 4.13 and FourPhonon 1.3, with our own scripts for the force constants", "known_error": "In our test of r²SCAN near 300 K on 44 crystals that are bonded in three dimensions, it lay typically 13% above single crystals' measured values and 50% above polycrystals', and one in ten was off by a factor of 2. None of those was a metal or a magnet, or held hydrogen."}, "notes": ["The crystal is taken as perfectly ordered, and any mixing of its elements on one kind of site, as in a solid solution, would usually lower the conductivity, and greatly if their masses differ widely.", "The conductivity is a mean over directions, for the perfect lattice as it is at 0 K, whether or not that survives to this temperature.", "The force constants were fitted to the forces in 70 randomly displaced supercells, with Born charges found by perturbation theory in our DFT code with PBEsol+U, on the crystal as relaxed in that, with a U of 4.38 eV on Mo.", "The forces are those of the antiferromagnetic state that was calculated, at 0 K. Heat that the spins carry is left out, and so is their scattering of phonons. That scattering would lower the lattice's part, above all where the spins are disordered. In our test at 300 K, MnF₂, MnO and MnTe, and NiO and Fe₂O₃ with a U, came out at 0.7 to 1.4 times their measured conductivities, but Cr₂O₃ at 3.4 times.", "The strongest bonds set the cubic forces' share, which says little of a loosely held atom.", "The carriers' medians are weighted by the heat that each mode carries, and that of the free path needn't be the product of the other two. These medians follow whichever modes still carry the heat, so more scattering can raise them.", "The carriers' speed along a direction is only its part that way, and the figures that name no direction are of the mean.", "Branches are counted from the lowest at each wavevector.", "The phonons' mesh has 945 wavevectors, and a listed mode's share of the heat is that of all its equivalent wavevectors together. The modes nearest Γ also stand for the longer waves that the mesh misses, so their shares, and those of the lowest frequencies, depend on the mesh.", "Tunnelling between branches is in the conductivity, and is left out of the shares of the heat and of the medians.", "The grains' walls are taken to scatter every phonon. The values by axis within one grain have the bulk crystal's tunnelling.", "An element's sites are numbered in the order in which the structure lists them.", "The heat capacity and the diffusivity too are the vibrations' alone.", "Wavevectors q are in the reciprocal axes of the conventional cell.", "The remaining notes are on the crystal's structure and ground state.", "In r²SCAN+U, our DFT code puts Mo₂O₃, of which our lists have no measured sample, 0.2 eV per Mo below a mixture of Mo and MoO₂, with the metal at its fitted energy. VASP, whose U acts on other orbitals, puts it 0.1 eV above. So the energy of a reaction in which trivalent Mo changes its valence is unsure by a few tenths of an eV per Mo, which can bear on the energy above the hull.", "The gap in r²SCAN+U may be too narrow, but a U on Mo or W can also open a gap in a crystal that is really a metal.", "r²SCAN+U can choose the wrong magnetic order, or give one to a crystal that really has none."], "caution": "The crystal's structure or ground state is in some doubt; see the notes after the results.", "structure": {"cell": {"a": 5.122, "b": 3.305, "c": 7.214, "beta": 102.64}, "sites": [["Al", "2e", -0.0018, 0.25, 0.1674], ["Mo", "2e", 0.5034, 0.25, 0.6748], ["O", "2e", 0.261, 0.25, 0.391], ["O", "2e", 0.6933, 0.25, 0.2356], ["O", "2e", 0.8741, 0.25, 0.891]], "relaxed_in": "r²SCAN+U (U = 2.7 eV on Mo)", "starting_structure": "a calculated one from the Alexandria database"}, "values": {"conductivity_W_per_m_K": 29, "conductivity_by_axis_W_per_m_K": {"a": 27, "b": 44, "c": 17}, "isotopically_pure_conductivity_W_per_m_K": 31, "conductivity_in_100_nm_grains_W_per_m_K": 14, "conductivity_by_axis_within_one_100_nm_grain_W_per_m_K": {"a": 11, "b": 24, "c": 6.4}, "frequency_below_which_heat_is_carried_in_100_nm_grains_cm-1": {"50%": 122, "90%": 290}, "percent_of_heat_by_the_lowest_three_branches_in_100_nm_grains": 61, "lattice_thermal_diffusivity_mm2_per_s": 12, "isochoric_heat_capacity_MJ_per_m3_K": 2.45, "heat_carriers": {"median_free_path_nm": 110, "median_speed_km_per_s": 3.6, "median_lifetime_ps": 30, "percent_of_heat_capacity_that_carries_half_the_heat": 1.2}, "heat_carriers_along_the_best_direction": {"median_speed_km_per_s": 3.1, "median_lifetime_ps": 20, "percent_of_heat_capacity_that_carries_half_the_heat": 1.5}, "heat_carriers_along_the_worst_direction": {"median_speed_km_per_s": 2.3, "median_lifetime_ps": 47, "percent_of_heat_capacity_that_carries_half_the_heat": 0.28}, "frequency_below_which_heat_is_carried_cm-1": {"50%": 76, "90%": 200}, "percent_of_heat_by_frequency_cm-1": {"0 to 50": 29, "50 to 100": 34, "100 to 150": 19, "150 to 200": 8, "200 to 250": 4, "250 to 300": 2, "over 300": 5}, "percent_of_heat_by_branch": {"1": 33, "2": 30, "3": 16, "4": 6, "5": 6, "6": 2, "7 to 30": 7}, "modes_that_carry_the_most_heat": [{"branch": 1, "at": "q = (1/9, 0, 0)", "equivalent_wavevectors": 2, "frequency_cm-1": 29, "speed_km_per_s": 4.0, "lifetime_ps": 440, "percent_of_heat": 3.4}, {"branch": 2, "at": "q = (0, 1/15, 0)", "equivalent_wavevectors": 2, "frequency_cm-1": 28, "speed_km_per_s": 4.2, "lifetime_ps": 320, "percent_of_heat": 2.7}, {"branch": 1, "at": "q = (0, 0, 1/7)", "equivalent_wavevectors": 2, "frequency_cm-1": 21, "speed_km_per_s": 3.8, "lifetime_ps": 310, "percent_of_heat": 2.0}, {"branch": 2, "at": "q = (0, 0, 1/7)", "equivalent_wavevectors": 2, "frequency_cm-1": 24, "speed_km_per_s": 3.5, "lifetime_ps": 340, "percent_of_heat": 1.9}, {"branch": 1, "at": "q = (1/9, 1/15, 0)", "equivalent_wavevectors": 4, "frequency_cm-1": 37, "speed_km_per_s": 3.9, "lifetime_ps": 150, "percent_of_heat": 1.9}, {"branch": 3, "at": "q = (0, 1/15, 0)", "equivalent_wavevectors": 2, "frequency_cm-1": 51, "speed_km_per_s": 7.5, "lifetime_ps": 73, "percent_of_heat": 1.9}, {"branch": 2, "at": "q = (1/9, 1/15, −1/7)", "equivalent_wavevectors": 4, "frequency_cm-1": 43, "speed_km_per_s": 3.9, "lifetime_ps": 150, "percent_of_heat": 1.8}, {"branch": 1, "at": "q = (0, 1/15, 1/7)", "equivalent_wavevectors": 4, "frequency_cm-1": 31, "speed_km_per_s": 3.3, "lifetime_ps": 200, "percent_of_heat": 1.7}], "heat_capacity_weighted_anharmonic_linewidth_percent_of_frequency": 0.86, "cubic_forces_at_classical_thermal_displacements_percent_of_harmonic": 14, "four_phonon_percent_of_heat_carrying_phonons_scattering": 4, "tunnelling_percent_of_conductivity": 1}, "ground_state": {"method": "r²SCAN+U", "program": "our DFT code", "energy_above_hull_meV_per_atom": 89, "magnetic_order": "antiferromagnetic"}, "notes_on_the_results": {"notes": ["The conductivity would be 4% higher without four-phonon scattering, and 2% lower in the relaxation-time approximation.", "Our own correction for the longest sound waves, which phono3py's mesh samples poorly, gives 13% of the conductivity.", "By the fitted force constants, the lowest optical mode at Γ is 100 cm⁻¹, moving the atoms mostly along a, with 59% of its kinetic energy on Mo, 29% on O (14% on O2) and 12% on Al; and the lowest mode of the waves that double the cell, at q = (0, 0, 1/2), is 58 cm⁻¹, moving the atoms mostly along a, with 53% of its kinetic energy on Mo, 29% on O (11% on O3 and 10% on O2) and 18% on Al.", "A separate calculation of its harmonic spectrum, by frozen waves, found no imaginary mode at its own wavevectors.", "The remaining notes are on the crystal's structure and ground state.", "A U works against bonds between atoms of Mo or W, and favours moments in their place: in our tests with r²SCAN, it removed the pairs of MoO₂'s measured structure, and took the real La₂Mo₂O₇ from 9 to 67 meV per atom above the hull. Here such atoms have moments and lie near enough to bond, so those moments, the structure and any gap may be false, and the crystal may seem more stable than it is."]}, "run_times": {"this_property": ["Drawing of randomly displaced supercells: 2 s on 4 vCPUs (AMD EPYC).", "Our DFT code, r²SCAN+U single point, 74 runs (spin-polarised): from 11 s (60 atoms, 4 k-points) to 51 s (100 atoms, 8 k-points) on 16 vCPUs (AMD EPYC), summing to 27 min.", "Our DFT code, PBEsol+U single point (20 atoms, 48 k-points, spin-polarised): 11 s on 4 vCPUs (AMD EPYC).", "Our DFT code, PBEsol+U single point (20 atoms, 168 k-points, spin-polarised): 12 s on 16 vCPUs (AMD EPYC).", "Our DFT code, PBEsol+U relaxation (20 atoms, 48 k-points, spin-polarised, 6 steps): 9 s on 16 vCPUs (AMD EPYC).", "Our DFT code, PBEsol+U single point with band energies, 2 runs (20 atoms, 168 k-points, spin-polarised): 12 s (bands at 20 k-points) and 23 s (bands at 102 k-points) on 16 vCPUs (AMD EPYC).", "Our DFT code, PBEsol+U DFPT permittivity and Born charges with their ground state (20 atoms, 48 k-points, 192-point k-mesh for the field's response in a reduced basis, spin-polarised): 2.5 min on 16 vCPUs (AMD EPYC).", "phono3py and FourPhonon, phonon Boltzmann transport with three-phonon scattering and randomly sampled four-phonon processes, after a fit of force constants to given forces (10 atoms, 945 three-phonon q-points): 5.5 min on 16 vCPUs (AMD EPYC).", "Together these used 9.7 vCPU-hours."]}}